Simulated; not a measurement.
{"formula": "Pa3N4Se", "space_group": "P4/mmm", "property": "magnetic ground state among collinear orders", "method": {"name": "r²SCAN", "program": "dft", "known_error": "On compounds of Ce, Yb and the actinides in our tests, it told rightly whether a magnet has a net moment or is an antiferromagnet in 29 of 41, and gave moments to 30 of 43 that have no magnetic order. Its competing phases and elements may have used any of our builds. Put on one zero, their energies agreed within 0.13 meV per atom in nine of ten, but about one magnetic run in fifty ended in another state."}, "notes": ["The moments are spins alone, and a site's is that within a sphere whose radius is about 0.4 of its atom's shortest bond.", "A label such as Pa2 counts that element's sites, in the structure's order.", "The values with spin–orbit coupling rest on a further run, with no atom moved and the spins started along c. All the others leave it out.", "The polarisation is averaged over about 0.1 eV.", "Few compounds of Pa have been made, so a missing competing phase is likelier than usual.", "r²SCAN can give a metal moments that are too large, or that the real one lacks, and can choose the wrong order."], "caution": "Some of these results are doubtful; see the notes after them.", "structure": {"cell": {"a": 3.867, "c": 8.751}, "sites": [["Pa", "1a", 0, 0, 0], ["Pa", "2h", 0.5, 0.5, 0.2845], ["N", "4i", 0, 0.5, 0.1595], ["Se", "1b", 0, 0, 0.5]], "relaxed_in": "r²SCAN", "starting_structure": "a calculated one from the Alexandria database"}, "values": {"magnetic_order": "ferromagnetic", "kind_of_order_is_decided_in_this_method": true, "net_moment_μB_per_formula_unit": 1.0, "magnetisation_T": 0.089, "site_moments_μB": {"Pa2": 0.29}, "spin_polarisation_at_fermi_level_percent": 100, "whole_band_gap_of_the_insulating_spin_eV": 1.9, "with_spin_orbit": {"sizes_of_spin_moments_μB": {"Pa": {"from": 0.01, "to": 0.25}}, "net_spin_moment_μB_per_formula_unit": 0.92}, "without_it_on_the_same_k_points": {"sizes_of_spin_moments_μB": {"Pa": {"from": 0.02, "to": 0.29}}, "net_spin_moment_μB_per_formula_unit": 1.0}, "list_of_orders": [{"order": "parallel spins", "energy_meV_per_magnetic_atom": 0}, {"order": "spins opposed in none of the Pa2–Pa2 pairs at 3.77 Å, half at 3.87 Å, none at 4.98 Å and all at 6.64 Å", "energy_meV_per_magnetic_atom": 4.6}, {"order": "spins opposed in none of the Pa2–Pa2 pairs at 3.77 Å, none at 3.87 Å, all at 4.98 Å and none at 6.64 Å", "energy_meV_per_magnetic_atom": 4.7}, {"order": "spins opposed in none of the Pa2–Pa2 pairs at 3.77 Å, half at 3.87 Å, all at 4.98 Å and all at 6.64 Å", "energy_meV_per_magnetic_atom": 5.7}]}, "ground_state": {"method": "r²SCAN", "program": "dft", "energy_above_hull_meV_per_atom": 0}, "notes_on_the_results": {"notes": ["By their coarse meshes of k-points, the list's energies can be several meV off.", "The pairs that Se bridges at over 140° are Pa–Se–Pa at 6.64 Å (180°).", "This is the lowest state found from 13 collinear starts. The list's distances and energies, per magnetic atom, are from rougher runs with fewer k-points, on the structure relaxed from parallel spins. With the two compared states relaxed and with the full k-points, the best other state (spins opposed in none of the pairs at 3.77 Å, none at 3.87 Å, all at 4.98 Å and none at 6.64 Å) lies 4.2 meV per magnetic atom higher. The list leaves out further states, from +6.3 up. The atoms that count as magnetic here are 2/3 of the Pa.", "It is a half-metal, with its gap in the minority spin. DFT can miss strong correlation in the 5f bands of protactinium, so the real states at the Fermi level may be quite different.", "The ground state's bands, in r²SCAN, touch or overlap only slightly, and that functional can close a real gap."]}}